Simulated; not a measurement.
{"series": "Ions by the loss of AsH3 from MCl2(AsH3), in the gas", "what_changes": "the central atom, M", "about": "These values are gathered from the members' own records, and the series may have further members that aren't given here. A pair of members is compared in the methods that have both. The methods disagree on it if two put it in opposite orders, each by more than any stated margin, and it's otherwise too close to tell if one is within that margin. Signs are counted likewise. A percentage is null where the mean size is within the margin. Agreement between methods doesn't show that they're right.", "quantities": [{"quantity": "the threshold at 0 K of dissociative ionisation, in eV", "methods_and_checks": ["A threshold is the least energy that an electron has to bring for the parts at rest, with no barrier or resonance calculated, and a negative one means that the step gives out energy. Single points in PySCF, in a triple-zeta basis with diffuse functions (quadruple zeta for CCSD(T)), on ωB97X-D3(BJ) structures, with a shared spin–orbit shift and, unless the value is vertical, zero-point energy. A member may never have been made. Each ion has the lowest form that any start reached. Other isomers weren't searched for, and may lie lower. The check that follows covers only the members that are marked as within it. On 16 measured thresholds of dissociative ionisation (of halomethanes, three hydrides and three carbonyls), ωB97M-V is off by a mean of 0.25 eV (2.1%), which passes the limit of 3% that was set beforehand, as do its trends."], "members": [{"member": "e⁻ + CoCl2(AsH3) → CoCl2⁺ + AsH3 + 2 e⁻", "ωB97M-V": 11.32, "PBE0-D3(BJ)": 10.99, "r²SCAN-D4": 10.55, "B2GP-PLYP-D3(BJ)": 11.19, "CCSD(T)": 11.13}, {"member": "e⁻ + NiCl2(AsH3) → NiCl2⁺ + AsH3 + 2 e⁻", "note": "The methods disagree on the spin of NiCl2⁺: in CCSD(T) the quartet, at the neutral's structure, is 0.12 eV below the relaxed doublet that is given, in electronic energy. The methods disagree on the spin of NiCl2⁺: the quartet is lower in PBE0-D3(BJ) and r²SCAN-D4, by up to 0.57 eV. The relaxed NiCl2⁺ is taken as the doublet in every method. In ωB97M-V, NiCl2⁺ is a mixture of spins (⟨S²⟩ is 1.50, against 0.75 for a pure doublet), and no energy is corrected for that.", "ωB97M-V": 12.0, "PBE0-D3(BJ)": 11.95, "r²SCAN-D4": 12.02, "B2GP-PLYP-D3(BJ)": 12.14, "CCSD(T)": 12.2}, {"member": "e⁻ + ZnCl2(AsH3) → ZnCl2⁺ + AsH3 + 2 e⁻", "ωB97M-V": 12.01, "PBE0-D3(BJ)": 11.79, "r²SCAN-D4": 11.58, "B2GP-PLYP-D3(BJ)": 12.05, "CCSD(T)": 12.03}, {"member": "e⁻ + BCl2(AsH3) → BCl2⁺ + AsH3 + 2 e⁻", "ωB97M-V": 7.58, "PBE0-D3(BJ)": 8.01, "r²SCAN-D4": 7.94, "B2GP-PLYP-D3(BJ)": 7.73, "CCSD(T)": 7.71}, {"member": "e⁻ + AlCl2(AsH3) → AlCl2⁺ + AsH3 + 2 e⁻", "ωB97M-V": 8.09, "PBE0-D3(BJ)": 8.43, "r²SCAN-D4": 8.4, "B2GP-PLYP-D3(BJ)": 8.25, "CCSD(T)": 8.21}, {"member": "e⁻ + GaCl2(AsH3) → GaCl2⁺ + AsH3 + 2 e⁻", "ωB97M-V": 8.44, "PBE0-D3(BJ)": 8.58, "r²SCAN-D4": 8.66, "B2GP-PLYP-D3(BJ)": 8.52, "CCSD(T)": 8.45}, {"member": "e⁻ + InCl2(AsH3) → InCl2⁺ + AsH3 + 2 e⁻", "ωB97M-V": 8.44, "PBE0-D3(BJ)": 8.53, "r²SCAN-D4": 8.61, "B2GP-PLYP-D3(BJ)": 8.55, "CCSD(T)": 8.45}, {"member": "e⁻ + SiCl2(AsH3) → SiCl2⁺ + AsH3 + 2 e⁻", "ωB97M-V": 9.77, "PBE0-D3(BJ)": 9.79, "r²SCAN-D4": 9.59, "B2GP-PLYP-D3(BJ)": 9.76, "CCSD(T)": 9.75}, {"member": "e⁻ + SnCl2(AsH3) → SnCl2⁺ + AsH3 + 2 e⁻", "ωB97M-V": 10.25, "PBE0-D3(BJ)": 10.24, "r²SCAN-D4": 10.18, "B2GP-PLYP-D3(BJ)": 10.39, "CCSD(T)": 10.31}], "agreement": {"margin": 0.05, "all methods": {"on_each_member's_sign": {"agree": 9, "disagree": 0}, "on_each_pair's_order": {"agree": 34, "disagree": 0, "too_close_to_tell": 2}}, "PBE0-D3(BJ) against ωB97M-V": {"on_each_member's_sign": {"agree": 9, "disagree": 0}, "on_each_pair's_order": {"agree": 34, "disagree": 0, "too_close_to_tell": 2}, "mean_difference": 0.0456, "mean_absolute_difference_as_percent_of_the_mean_size": 1.9, "mean_absolute_difference_in_changes_between_members_as_percent_of_their_mean_size": 14.0}, "r²SCAN-D4 against ωB97M-V": {"on_each_member's_sign": {"agree": 9, "disagree": 0}, "on_each_pair's_order": {"agree": 34, "disagree": 0, "too_close_to_tell": 2}, "mean_difference": -0.0411, "mean_absolute_difference_as_percent_of_the_mean_size": 2.9, "mean_absolute_difference_in_changes_between_members_as_percent_of_their_mean_size": 21.0}, "B2GP-PLYP-D3(BJ) against ωB97M-V": {"on_each_member's_sign": {"agree": 9, "disagree": 0}, "on_each_pair's_order": {"agree": 34, "disagree": 0, "too_close_to_tell": 2}, "mean_difference": 0.0756, "mean_absolute_difference_as_percent_of_the_mean_size": 1.1, "mean_absolute_difference_in_changes_between_members_as_percent_of_their_mean_size": 5.1}, "CCSD(T) against ωB97M-V": {"on_each_member's_sign": {"agree": 9, "disagree": 0}, "on_each_pair's_order": {"agree": 34, "disagree": 0, "too_close_to_tell": 2}, "mean_difference": 0.0378, "mean_absolute_difference_as_percent_of_the_mean_size": 0.9, "mean_absolute_difference_in_changes_between_members_as_percent_of_their_mean_size": 6.2}}}, {"quantity": "the threshold at 0 K of dissociative attachment, with the electron on what remains, in eV", "methods_and_checks": ["A threshold is the least energy that an electron has to bring for the parts at rest, with no barrier or resonance calculated, and a negative one means that the step gives out energy. Single points in PySCF, in a triple-zeta basis with diffuse functions (quadruple zeta for CCSD(T)), on ωB97X-D3(BJ) structures, with a shared spin–orbit shift and, unless the value is vertical, zero-point energy. A member may never have been made. Each ion has the lowest form that any start reached. Other isomers weren't searched for, and may lie lower. Thresholds of attachment aren't checked against measurements."], "members": [{"member": "e⁻ + CoCl2(AsH3) → CoCl2⁻ + AsH3", "note": "In the reference determinant of B2GP-PLYP-D3(BJ), CoCl2⁻ is a mixture of spins (⟨S²⟩ is 2.17, against 2.00 for a pure triplet), which makes B2GP-PLYP-D3(BJ) less sure.", "ωB97M-V": -2.04, "PBE0-D3(BJ)": -1.82, "r²SCAN-D4": -1.93, "B2GP-PLYP-D3(BJ)": -2.13, "CCSD(T)": -1.96}, {"member": "e⁻ + NiCl2(AsH3) → NiCl2⁻ + AsH3", "ωB97M-V": -2.35, "PBE0-D3(BJ)": -2.14, "r²SCAN-D4": -1.96, "B2GP-PLYP-D3(BJ)": -2.73, "CCSD(T)": -2.41}, {"member": "e⁻ + ZnCl2(AsH3) → ZnCl2⁻ + AsH3", "ωB97M-V": -0.82, "PBE0-D3(BJ)": -0.79, "r²SCAN-D4": -0.87, "B2GP-PLYP-D3(BJ)": -0.73, "CCSD(T)": -0.74}, {"member": "e⁻ + BCl2(AsH3) → BCl2⁻ + AsH3", "ωB97M-V": -1.05, "PBE0-D3(BJ)": -0.6, "r²SCAN-D4": -0.63, "B2GP-PLYP-D3(BJ)": -0.8, "CCSD(T)": -1.07}, {"member": "e⁻ + AlCl2(AsH3) → AlCl2⁻ + AsH3", "ωB97M-V": -2.08, "PBE0-D3(BJ)": -1.74, "r²SCAN-D4": -1.65, "B2GP-PLYP-D3(BJ)": -1.8, "CCSD(T)": -1.96}, {"member": "e⁻ + GaCl2(AsH3) → GaCl2⁻ + AsH3", "ωB97M-V": -2.8, "PBE0-D3(BJ)": -2.57, "r²SCAN-D4": -2.55, "B2GP-PLYP-D3(BJ)": -2.62, "CCSD(T)": -2.77}, {"member": "e⁻ + InCl2(AsH3) → InCl2⁻ + AsH3", "ωB97M-V": -2.96, "PBE0-D3(BJ)": -2.83, "r²SCAN-D4": -2.83, "B2GP-PLYP-D3(BJ)": -2.92, "CCSD(T)": -3.02}, {"member": "e⁻ + SiCl2(AsH3) → SiCl2⁻ + AsH3", "ωB97M-V": -0.93, "PBE0-D3(BJ)": -0.97, "r²SCAN-D4": -1.09, "B2GP-PLYP-D3(BJ)": -0.91, "CCSD(T)": -1.03}, {"member": "e⁻ + SnCl2(AsH3) → SnCl2⁻ + AsH3", "ωB97M-V": -1.28, "PBE0-D3(BJ)": -1.22, "r²SCAN-D4": -1.3, "B2GP-PLYP-D3(BJ)": -1.14, "CCSD(T)": -1.28}], "agreement": {"margin": 0.05, "all methods": {"on_each_member's_sign": {"agree": 9, "disagree": 0}, "on_each_pair's_order": {"agree": 31, "disagree": 3, "too_close_to_tell": 2}}, "PBE0-D3(BJ) against ωB97M-V": {"on_each_member's_sign": {"agree": 9, "disagree": 0}, "on_each_pair's_order": {"agree": 33, "disagree": 2, "too_close_to_tell": 1}, "mean_difference": 0.181, "mean_absolute_difference_as_percent_of_the_mean_size": 10.5, "mean_absolute_difference_in_changes_between_members_as_percent_of_their_mean_size": 18.9}, "r²SCAN-D4 against ωB97M-V": {"on_each_member's_sign": {"agree": 9, "disagree": 0}, "on_each_pair's_order": {"agree": 32, "disagree": 2, "too_close_to_tell": 2}, "mean_difference": 0.167, "mean_absolute_difference_as_percent_of_the_mean_size": 12.0, "mean_absolute_difference_in_changes_between_members_as_percent_of_their_mean_size": 26.9}, "B2GP-PLYP-D3(BJ) against ωB97M-V": {"on_each_member's_sign": {"agree": 9, "disagree": 0}, "on_each_pair's_order": {"agree": 33, "disagree": 2, "too_close_to_tell": 1}, "mean_difference": 0.0589, "mean_absolute_difference_as_percent_of_the_mean_size": 9.0, "mean_absolute_difference_in_changes_between_members_as_percent_of_their_mean_size": 23.2}, "CCSD(T) against ωB97M-V": {"on_each_member's_sign": {"agree": 9, "disagree": 0}, "on_each_pair's_order": {"agree": 34, "disagree": 0, "too_close_to_tell": 2}, "mean_difference": 0.00778, "mean_absolute_difference_as_percent_of_the_mean_size": 3.4, "mean_absolute_difference_in_changes_between_members_as_percent_of_their_mean_size": 9.3}}}]}